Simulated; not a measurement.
{"formula": "Ag2CdSiS4", "space_group": "Pmn2_1", "property": "barrier to an ion's migration", "of": {"ion": "Ag", "charge": 1, "mechanism": "vacancy", "path": "the easiest"}, "method": {"name": "r²SCAN in a supercell, on paths from nudged elastic bands in the learned potential PET-MAD", "program": "The DFT code, with UPET 0.3.1 and ASE 3.30 for the paths", "known_error": "For vacancies of singly charged cations in eleven crystals in our tests, plain r²SCAN missed measured barriers by 0.1 eV on average, and at worst by 0.3 eV."}, "notes": ["The barrier is the least energy, above the lowest form of one isolated vacancy, at which the hops that were found join into an endless path. The energy to make the vacancy, its binding to other defects, and zero-point motion are left out.", "The supercell has 64 atoms and repeats every 12.3 Å, with the crystal's lattice held. The vacancy is made by removing Ag⁺, against a uniform background charge, so no polaron goes with it.", "The potential's own values, the neighbours at the saddle and the size corrections come from structures that the learned potential PET-MAD relaxed and DFT didn't. The potential was trained on r²SCAN, and has no notion of charge.", "Each energy has its own size correction, for the strain between the defect and its periodic copies, which the potential finds in a cell of 256 atoms.", "Fixed settings of the search for hops, unless a run says otherwise: BFGS relaxes the defect's forms to 0.015 eV/Å or for 150 steps, whichever comes first. A band starts with 5 to 9 images between its ends, and has springs of 1 eV/Å² and the improved tangent. FIRE moves it to 0.3 eV/Å or for 25 steps, and then, with its top image climbing and looser limits for the others, to 0.04 eV/Å or for 80 steps. A band that passes a resting place is split there. A top image that hasn't settled is then moved on its own, by BFGS. A hop is given up if its ends relax to other places, if over 0.12 eV/Å is left on its top image, or if an atom jumps over 2.2 Å between images. In a larger cell BFGS relaxes each form and saddle to 0.01 eV/Å or for 110 steps, with a saddle kept from moving along its band. Any band still running 120 minutes into the search is stopped, and so is any relaxation at 180 minutes.", "Fixed settings of DFT's correction of a hop: it takes up to 10 quasi-Newton steps, which start from the potential's force constants and move no atom over 0.2 Å. They end once the next is predicted to change the energy by under 0.02 eV, or 0.06 after the last that is allowed, and that change is added. A saddle whose first forces reach 0.15 eV/Å (rms) is also tested by a step off it, if any step is left.", "The remaining notes are on the crystal's structure and ground state.", "r²SCAN puts Cu's and Ag's filled d levels too high, so such a compound's gap is typically 0.6 to 1.1 eV too narrow, and can close."], "structure": {"cell": {"a": 7.649, "b": 7.043, "c": 6.607}, "sites": [["Ag", "4b", 0.2397, 0.1732, 0], ["Cd", "2a", 0, 0.3631, 0.4813], ["Si", "2a", 0, 0.6766, 0.9833], ["S", "2a", 0, 0.3945, 0.8677], ["S", "2a", 0, 0.6814, 0.3056], ["S", "4b", 0.2263, 0.828, 0.8799]], "relaxed_in": "r²SCAN", "starting_structure": "a calculated one from the Materials Cloud three-dimensional crystals database, as copied in the data set Massive Atomic Diversity"}, "values": {"barrier_eV": 0.49, "path_crosses_the_crystal": "along a", "hops_calculated_in_DFT": [{"between": "two Ag sites", "length_Å": 3.98, "direction": "along a", "saddle_above_the_lowest_form_eV": 0.44}, {"between": "two Ag sites", "length_Å": 3.67, "direction": "along a", "saddle_above_the_lowest_form_eV": 0.49}, {"between": "two Ag sites", "length_Å": 4.11, "saddle_above_the_lowest_form_eV": 0.58}], "neighbours_of_the_moving_ion": {"at_the_limiting_saddle": "3 S at 2.43 to 2.73 Å, 2 more S at 3.04 Å and 1 Si at 3.09 Å", "nearest_other_atom_there": "Cd at 3.42 Å", "nearest_S_there_had_they_not_moved": "2.35 to 2.80 Å", "nearest_S_when_it_is_on_its_lattice_site": "4 at 2.52 to 2.58 Å"}, "size_correction_in_the_barrier_eV": -0.02, "by_the_learned_potential_alone": {"barrier_eV": 0.51, "energies_along_the_limiting_hop_without_size_correction_eV": [0.01, 0.1, 0.29, 0.47, 0.53, 0.47, 0.29, 0.1, 0.01], "limiting_hop_bows_by_Å": 0.6}}, "ground_state": {"method": "r²SCAN", "program": "dft", "energy_above_hull_meV_per_atom": 0, "magnetic_order": "none"}, "notes_on_the_results": {"notes": ["For the lowest vacancy, the limiting saddle and 1 of the other saddles, DFT's energy is that of a structure which the potential relaxed and DFT didn't, since DFT's forces on it were already small.", "On the potential's vacancy and saddle, r²SCAN found forces of 0.04 eV/Å (rms), so small that the energy to be gained by relaxing was only estimated.", "By the potential alone, on structures that it relaxed and with its size corrections, joining hops into one network in the ac plane takes 0.03 eV more than its own easiest path.", "Joining hops into one network in all three directions takes 1.21 eV, by a calculation that rests partly on structures which only the potential relaxed.", "In the supercell the potential has 0.53 eV for the saddle that limits its own easiest path, and on the same structures, with no atom moved, a second potential, PET-OMat, has 0.56 eV.", "The search follows a limited number of forms and hops, and can miss a lower path. Of 6 candidate hops, all were followed to a saddle."]}, "run_times": {"this_property": ["The learned potential PET-MAD, relaxations and nudged elastic bands for a vacancy's hops (63 atoms, at least 6 paths, minima and saddles relaxed again with 255 atoms): 3.1 min on 16 vCPUs (AMD EPYC).", "The learned potential PET-MAD, finite-difference Hessian to precondition DFT's steps, 4 runs (63 atoms): 32 to 36 s each on 4 vCPUs (Intel Xeon), summing to 2.3 min.", "r²SCAN single point, 5 runs (63 atoms, 1 k-point, charged cell): 30 to 32 s each on 4 vCPUs (AMD EPYC), summing to 2.6 min.", "Together these used 69 vCPU-minutes."]}}